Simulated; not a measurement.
{"formula": "BiVO2(SeO3)2", "space_group": "P2_1/c", "property": "the gap and the moments in a hybrid functional", "method": {"name": "a hybrid functional, starting from the crystal as relaxed in r²SCAN", "program": "dft", "settings": {"hybrid": "PBE0"}, "run_in": "PBE0", "as_run": ["The DFT code calculated the crystal as relaxed in r²SCAN, with no atom moved, in PBE0, which has 25% exact exchange at every range, with the rest of exchange and correlation from PBE."], "in_general": "Bands and any moments are made self-consistent in the hybrid from the ground state's magnetic order, with atoms held and without spin–orbit coupling. The less a crystal screens, the more exact exchange it needs. In our tests against 125 nonmagnetic solids' measured gaps, HSE06 was mostly nearer where PBE0 gave under 5 eV, which averaged 0.5 too wide. PBE0 was nearer above. Beyond 6.5 eV both fell short. The DFT code gives the levels and the moments, and our own scripts find the band edges among them.", "caveats": ["Spin–orbit coupling, which is left out, may narrow this gap. In our tests on 266 insulators with bismuth, pooled over methods from PBE and r²SCAN to hybrids and G₀W₀, it took 0.45 eV off the gap in the median, and up to 1.7."]}, "notes": ["The DFT code calculated the crystal as relaxed in r²SCAN, with no atom moved, in PBE0, which has 25% exact exchange at every range, with the rest of exchange and correlation from PBE."], "structure": {"cell": {"a": 6.836, "b": 7.13, "c": 27.323, "beta": 90.32}, "sites": [["Bi", "4e", 0.0726, 0.234, 0.2876], ["Bi", "4e", 0.3831, 0.7288, 0.3197], ["V", "4e", 0.3692, 0.0387, 0.5565], ["V", "4e", 0.394, 0.5216, 0.5583], ["Se", "4e", 0.0193, 0.2497, 0.4244], ["Se", "4e", 0.111, 0.2336, 0.1686], ["Se", "4e", 0.2096, 0.7488, 0.9565], ["Se", "4e", 0.4577, 0.7343, 0.1824], ["O", "4e", 0.0111, 0.5911, 0.8015], ["O", "4e", 0.0269, 0.564, 0.3033], ["O", "4e", 0.0424, 0.7373, 0.1352], ["O", "4e", 0.1065, 0.5617, 0.0522], ["O", "4e", 0.1122, 0.5586, 0.5561], ["O", "4e", 0.2006, 0.7443, 0.396], ["O", "4e", 0.3062, 0.2471, 0.0375], ["O", "4e", 0.3081, 0.2213, 0.2077], ["O", "4e", 0.3076, 0.7314, 0.2319], ["O", "4e", 0.3617, 0.5606, 0.4712], ["O", "4e", 0.3642, 0.558, 0.968], ["O", "4e", 0.3721, 0.0622, 0.3055], ["O", "4e", 0.373, 0.0947, 0.803], ["O", "4e", 0.4075, 0.0698, 0.6145], ["O", "4e", 0.4318, 0.0432, 0.1148], ["O", "4e", 0.4374, 0.7515, 0.5585]], "relaxed_in": "r²SCAN", "starting_structure": "a measured one from the Crystallography Open Database"}, "values": {"band_gap_by_PBE0_in_eV": 4.2}, "notes_on_the_results": {"notes": ["Band gap (PBE0): 4.20 eV, indirect, from a point near k = (0.5, 0.46, −0.1) to Γ. The least direct gap is 4.43 eV, at the zone-boundary point k = (0.5, 0, 0). Spin–orbit coupling, which is left out, may narrow this gap. In our tests on 266 insulators with bismuth, pooled over methods from PBE and r²SCAN to hybrids and G₀W₀, it took 0.45 eV off the gap in the median, and up to 1.7. r²SCAN's own gap is 2.53 eV, and its least direct gap is 2.71 eV. Here k is in the reciprocal axes of the conventional cell."]}, "run_times": {"this_calculation": ["PBE0 single point with band energies (96 atoms, 9 k-points, bands at 3 k-points): 4.0 min on 32 vCPUs (AMD EPYC)."]}}